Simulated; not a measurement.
{"formula": "Mg8IrZn2", "space_group": "Imm2", "property": "relaxed structure and formation energy", "method": {"name": "r²SCAN", "program": "dft", "known_error": "On alloys and other crystals with few anions or none in our tests, it missed measured formation enthalpies by 0.05 eV per atom and volumes by 1.5% on average. Its competing phases and elements may have used any of our builds. Put on one zero, their energies agreed within 0.13 meV per atom in nine of ten, but about one magnetic run in fifty ended in another state."}, "notes": ["A learned potential took the relaxation's first steps, and DFT finished it. No distortion of lower symmetry was looked for, except any that an order of spins or orbitals brings, so the crystal may be unstable against one.", "The values with spin–orbit coupling rest on a further run, with no atom moved. All the others leave it out.", "The hull is built from a list of measured and predicted phases of these elements, in the same method. Most of those were relaxed by a learned potential and then loosely by DFT, which in a few left the potential's cell as it was.", "In our tests the cohesive energies of 22 transition metals missed by 0.4 eV per atom on average, and a compound carries its elements' errors in proportion.", "The states at the Fermi level are averaged over about 0.1 eV.", "A label such as Mg1 counts that element's sites, in the structure's order.", "The formation energy is relative to hcp Mg, fcc Ir and hcp Zn.", "Our list of phases has no other structure of this formula, so none was compared."], "values": {"formation_energy_eV_per_atom": -0.143, "energy_above_hull_meV_per_atom": 54, "cohesive_energy_eV_per_atom": 2.3, "band_gap_eV": 0.0, "states_at_fermi_level_per_eV_per_atom": 0.34, "unenhanced_sommerfeld_coefficient_mJ_per_K2_per_mol_of_atoms": 0.81, "density_g_per_cm3": 4.05, "volume_Å3_per_atom": 19.31, "magnetic_order": "none", "formation_energy_with_spin_orbit_eV_per_atom": -0.137, "band_gap_with_spin_orbit_eV": 0.0, "states_at_fermi_level_with_spin_orbit_per_eV_per_atom": 0.35, "dimensions_of_bonding": 3, "is_polar": true, "nearest_neighbours_Å": {"Mg–Ir": 2.67, "Mg–Zn": 2.73}, "neighbours": {"Mg1": "1 Ir at 2.67 Å, 10 Mg at 2.95 to 3.37 Å and 4 Zn at 3.24 Å", "Mg2": "2 Zn at 2.75 Å, 8 Mg (2 at 2.81, 2 at 3.14 and 4 at 3.15 Å) and 2 Ir at 2.88 Å [distorted cuboctahedron]", "Mg3": "1 Ir at 2.68 Å, 3 Zn (2 at 2.90 and 1 at 3.04 Å) and 9 Mg at 3.07 to 3.41 Å", "Mg4": "3 Zn (1 at 2.73 and 2 at 2.75 Å), 8 Mg at 2.89 to 3.54 Å and 1 Ir at 3.35 Å [distorted anticuboctahedron]", "Mg5": "2 Ir at 2.75 Å, 1 Zn at 2.76 Å and 10 Mg at 2.81 to 3.64 Å", "Ir": "9 Mg at 2.67 to 2.88 Å", "Zn": "10 Mg at 2.73 to 3.24 Å"}, "lowest_mixture_of_other_formulas": [{"formula": "Mg29Ir4", "space_group": "F-43m", "share_of_atoms": 0.556, "formation_energy_eV_per_atom": -0.203, "structure_is_from": "the Materials Project"}, {"formula": "MgZn2", "space_group": "P6_3/mmc", "share_of_atoms": 0.273, "formation_energy_eV_per_atom": -0.165, "structure_is_from": "the Materials Project"}, {"formula": "Mg44Ir7", "space_group": "F-43m", "share_of_atoms": 0.172, "formation_energy_eV_per_atom": -0.228, "structure_is_from": "the Materials Project"}], "energy_above_that_mixture_meV_per_atom": 54}, "structure": {"cell": {"a": 4.514, "b": 14.175, "c": 6.639}, "sites": [["Mg", "2a", 0, 0, 0], ["Mg", "2b", 0, 0.5, 0.1707], ["Mg", "4d", 0, 0.1544, 0.6345], ["Mg", "4d", 0, 0.1992, 0.1305], ["Mg", "4d", 0, 0.3982, 0.8074], ["Ir", "2a", 0, 0, 0.4016], ["Zn", "4d", 0, 0.3412, 0.4092]], "relaxed_in": "r²SCAN", "before_relaxation": {"source": "a calculated one from the Alexandria database", "space_group": "Imm2", "cell": {"a": 4.541, "b": 14.236, "c": 6.738}, "sites": [["Mg", "2a", 0, 0, 0], ["Mg", "2b", 0, 0.5, 0.1681], ["Mg", "4d", 0, 0.1537, 0.634], ["Mg", "4d", 0, 0.1995, 0.131], ["Mg", "4d", 0, 0.3985, 0.8057], ["Ir", "2a", 0, 0, 0.3993], ["Zn", "4d", 0, 0.342, 0.409]]}}, "notes_on_the_results": {"notes": ["No moments survive from a start with parallel spins."]}, "run_times": {"relaxation_and_ground_state": ["The learned potential PET-MAD, first guess at the structure, which DFT may not use (11 atoms): 10 s on 4 vCPUs (AMD EPYC).", "r²SCAN single point, 3 runs (11 atoms): from 14 s (160 k-points, light settings) to 23 s (160 k-points, spin-polarised, light settings) on 4 vCPUs (AMD EPYC), summing to 54 s.", "r²SCAN single point (11 atoms, 480 k-points): 12 s on 16 vCPUs (AMD EPYC).", "r²SCAN relaxation, 2 runs (11 atoms): 11 s (200 k-points, 5 steps) and 20 s (480 k-points, 4 steps) on 16 vCPUs (AMD EPYC).", "r²SCAN single point with band energies (11 atoms, 240 k-points, bands at 171 k-points): 17 s on 16 vCPUs (AMD EPYC).", "r²SCAN single point with density of states (11 atoms, 135 k-points, 1,080-point k-mesh for the density of states): 11 s on 16 vCPUs (AMD EPYC).", "r²SCAN+SOC single point with density of states (11 atoms, 135 k-points, 1,080-point k-mesh for the density of states): 50 s on 16 vCPUs (AMD EPYC).", "Together these used 37 vCPU-minutes."]}}